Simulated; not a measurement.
{"formula": "Ta3WTe2S6", "space_group": "Imm2", "property": "Bader charges", "method": {"name": "r²SCAN+rVV10, with Bader's analysis of the density", "program": "our DFT code", "known_error": "In our tests on over 100 crystals, our DFT code's and VASP's mean charges of an element differed by 0.01 e in the median, and by about 0.3 e at most, in perchlorates, where our DFT code's match a calculation with all the electrons."}, "notes": ["Sites are numbered by element in the order of the structure's list, and are given only where an element's atoms differ by 0.05 e or more.", "A Bader charge is not an oxidation state: in a salt it's usually smaller, and in an alloy it also counts how the atoms share the space.", "Our own script averages the atoms' charges, and gives any maximum of the density on a bond between two like atoms of a non-metal or metalloid to those atoms.", "Electrons between the atoms, as in an electride, count as an atom's unless the density has a maximum there.", "The values leave out spin–orbit coupling."], "structure": {"cell": {"a": 3.321, "b": 26.347, "c": 5.83}, "sites": [["Ta", "2a", 0, 0, 0], ["Ta", "4d", 0, 0.2506, 0.0037], ["W", "2b", 0, 0.5, 0.0064], ["Te", "4d", 0, 0.3272, 0.6748], ["S", "4d", 0, 0.0568, 0.3413], ["S", "4d", 0, 0.1941, 0.6704], ["S", "4d", 0, 0.4418, 0.3312]], "relaxed_in": "r²SCAN+rVV10", "starting_structure": "a calculated one, made by putting other elements into a structure from the Materials Project or the Crystallography Open Database and relaxing it with the learned potential PET-OMat"}, "values": {"mean_charges_e": {"Ta": 1.63, "W": 1.46, "Te": -0.4, "S": -0.92}, "charges_of_unlike_sites_e": {"Ta1": 1.88, "Ta2": 1.5, "S1": -0.85, "S2": -1.01, "S3": -0.9}, "mean_basin_volumes_Å3": {"Ta": 13.4, "W": 13.8, "Te": 30.3, "S": 23.4}}, "ground_state": {"method": "r²SCAN+rVV10", "program": "our DFT code", "energy_above_hull_meV_per_atom": 74, "magnetic_order": "none"}, "run_times": {"this_property": ["Our DFT code, r²SCAN+rVV10 single point with Bader charges (12 atoms, 405 k-points, spin-polarised): 95 s on 16 vCPUs (AMD EPYC)."]}}